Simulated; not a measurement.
{"formula": "La2MnAgAs2O2", "space_group": "P-4m2", "property": "vacancy", "of": {"defect": "La vacancy", "charge": 0}, "method": {"name": "r²SCAN supercell, relaxed in a fixed cell", "program": "dft", "known_error": "In 25 pure metals the vacancy's energy was 0.3 eV from the measured one on average and up to 1.1 eV off; no alloy or metallic compound was checked, and of magnetic compounds only two oxides, whose O vacancies were 0.3 and 0.9 eV too high."}, "notes": ["It is in a ferromagnetic supercell of 48 atoms that repeats every 9.3 Å.", "In the compound the chemical potential of La is at most its element's, and wherever it is lower, the vacancy costs less by as much.", "The remaining notes are on the crystal's structure and ground state.", "r²SCAN can give a metal moments that are too large, or that the real one lacks, and can choose the wrong order."], "structure": {"cell": {"a": 4.142, "c": 9.135}, "sites": [["La", "2g", 0, 0.5, 0.3696], ["Mn", "1a", 0, 0, 0], ["Ag", "1b", 0.5, 0.5, 0], ["As", "2g", 0, 0.5, 0.8268], ["O", "1c", 0.5, 0.5, 0.5], ["O", "1d", 0, 0, 0.5]], "relaxed_in": "r²SCAN", "starting_structure": "a calculated one from the Open Quantum Materials Database"}, "values": {"formation_energy_with_its_atom_put_in_its_element_eV": 8.15, "the_same_with_no_atom_moved_eV": 10.07, "element_as": "double hcp La (space group P6_3/mmc)", "change_of_net_moment_muB": -3.0}, "ground_state": {"method": "r²SCAN", "program": "dft", "energy_above_hull_meV_per_atom": 36, "magnetic_order": "ferromagnetic"}, "notes_on_the_results": {"notes": ["Relaxing moves the nearest atoms: 4 O by 0.29 Å outwards on average.", "A learned potential (PET-OMat) gave DFT its first guess, and found no other low minimum by pushing the atoms around this vacancy. From the undistorted crystal, DFT reached the same energy."]}, "run_times": {"this_property": ["The learned potential PET-OMat, relaxations of a supercell with a vacancy (47 atoms, 1 defect position): 25 s on 16 vCPUs (AMD EPYC).", "r²SCAN relaxation in a fixed cell, 3 runs (18 k-points, spin-polarised): from 2.1 min (47 atoms, 5 steps) to 2.2 min (48 atoms, 5 steps) on 16 vCPUs (AMD EPYC), summing to 6.5 min.", "r²SCAN single point, 2 runs (spin-polarised): 62 s (47 atoms, 18 k-points) and 68 s (8 atoms, 1,008 k-points) on 16 vCPUs (AMD EPYC).", "r²SCAN single point (8 atoms, 108 k-points, spin-polarised): 36 s on 4 vCPUs (Intel Xeon).", "r²SCAN single point (47 atoms, 168 k-points, spin-polarised): 5.2 min on 32 vCPUs (Intel Xeon).", "Together these used 5.2 vCPU-hours.", "Its runs, timed or not, include those on the perfect crystal, but not any shared ones behind its element's energy."]}}